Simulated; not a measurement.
{"formula": "C4H6AgN3O3S", "space_group": "P-1", "property": "band gap under pressure", "method": {"name": "r²SCAN+rVV10, from cells of slightly less and more volume with the shape and atoms relaxed, at 0 K", "program": "dft", "known_error": "In our tests of r²SCAN on nine mostly stiff crystals without moments, the gap's dE/d ln V was on average 1.0 eV from the measured one and its dE/dP 7 meV per GPa, though a soft crystal's error per GPa can be many times that."}, "notes": ["Its molecules, chains or layers are only weakly bound to one another, so the modulus, and any slope per GPa, is rough.", "The remaining notes are on the crystal's structure and ground state.", "r²SCAN+rVV10 puts Cu's and Ag's filled d levels too high, so such a compound's gap is typically 0.6 to 1.1 eV too narrow, and can close."], "caution": "Some of these results are doubtful; see the notes after them.", "structure": {"cell": {"a": 6.699, "b": 7.77, "c": 8.573, "alpha": 99.92, "beta": 97.25, "gamma": 118.45}, "sites": [["Ag", "2i", 0.0277, 0.019, 0.3134], ["C", "2i", 0.2374, 0.6906, 0.7883], ["C", "2i", 0.2421, 0.7303, 0.626], ["C", "2i", 0.2851, 0.7606, 0.355], ["C", "2i", 0.3314, 0.7564, 0.1913], ["O", "2i", 0.1842, 0.3131, 0.9427], ["O", "2i", 0.2284, 0.0628, 0.9785], ["O", "2i", 0.2738, 0.2917, 0.1888], ["N", "2i", 0.1514, 0.8304, 0.5698], ["N", "2i", 0.1773, 0.8489, 0.4165], ["N", "2i", 0.2295, 0.2234, 0.0364], ["H", "2i", 0.0866, 0.6884, 0.8257], ["H", "2i", 0.2318, 0.5483, 0.7883], ["H", "2i", 0.2309, 0.6015, 0.1117], ["H", "2i", 0.2836, 0.8538, 0.1389], ["H", "2i", 0.3959, 0.8123, 0.8773], ["H", "2i", 0.5156, 0.808, 0.1966], ["S", "2i", 0.366, 0.6495, 0.4881]], "relaxed_in": "r²SCAN+rVV10", "starting_structure": "a measured one from the Crystallography Open Database"}, "values": {"gap_slope_with_pressure_meV_per_GPa": -16.7, "gap_slope_with_log_volume_eV": 0.29, "least_direct_gap_slope_with_log_volume_eV": 0.38, "hydrostatic_bulk_modulus_GPa": 17.0}, "ground_state": {"method": "r²SCAN+rVV10", "program": "dft", "energy_above_hull_meV_per_atom": 458, "band_gap_eV": 2.88, "magnetic_order": "none"}, "notes_on_the_results": {"notes": ["With 2% less and more volume (steps of 0.02 in ln V), and the shape and atoms relaxed, the pressure changes by +0.37 and −0.31 GPa, which is a bulk modulus of 17.0 GPa. Each 1% of volume changes a by 0.36%, b by 0.24% and c by 0.14%, and the angles too.", "The r²SCAN+rVV10 gap changes by −7 meV when squeezed and by +5 meV when stretched, so dE/d ln V is 0.29 eV and dE/dP is −16.7 meV per GPa.", "The least direct gap changes by −9 meV when squeezed and by +6 meV when stretched, so its dE/d ln V is 0.38 eV and its dE/dP is −22.4 meV per GPa.", "A slope of under 1 eV in the volume is within the method's error, so even its sign is unsure.", "The remaining notes are on the crystal's structure and ground state.", "Its volume ends 8% smaller than in the measured structure from which it began. The calculation leaves out thermal and zero-point expansion."]}, "run_times": {"this_property": ["r²SCAN+rVV10 relaxation in a fixed cell, 11 runs (36 atoms, 120 k-points): from 20 s (1 step) to 87 s (9 steps) on 16 vCPUs (AMD EPYC), summing to 9.5 min.", "r²SCAN+rVV10 single point with band energies, 3 runs (36 atoms, 36 k-points, bands at 80 k-points): 12 to 22 s each on 16 vCPUs, summing to 47 s.", "Together these used 2.7 vCPU-hours."]}}